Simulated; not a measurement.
{"material": "amorphous Ta₀.₈Sn₀.₂O₂.₄ on monolayer WSe₂", "family": "amorphous insulators on monolayer channels", "design": {"channel": "WSe2", "host": "Ta", "guest": "Sn", "share": 0.2, "nitrogen": 0}, "what": "one cell of amorphous Ta₀.₈Sn₀.₂O₂.₄", "formula": "Sn6Ta24O72", "method": "Quenched from the melt with the learned potential PET-MAD, which also gave the vibrations, and relaxed with its cell in r²SCAN (our DFT code). The gap with vibrations is from one snapshot, so its difference from the gap at rest is noisy. A gap is at Γ. It passes over one filled level for every 20 anions, and up to as many empty ones that are spread over fewer than ten atoms. The optical permittivity is from r²SCAN in VASP.", "check_against_measurements": {"summary": "This method failed its check, against 20 barriers for holes by photoemission on MoS₂ and WS₂ of one or more layers. A change of insulator was 1.31 eV off (root mean square), where 0.5 was allowed and predicting no change gives 1.28. The values were 1.0 eV off, and the worst, one each of TiO₂ and ZnO, 2.5 eV. Three changes of channel on silica were 0.95 eV off, against 0.57. Six conduction edges by internal photoemission were from 0.4 eV too low to 1.4 eV too high. These figures are from before hydrogen was tethered to the anions in the melt. The channel's gap, which the barrier for electrons subtracts, is unchecked, as are the density, the permittivity and the bonds.", "properties": {}}, "caveats": ["By our own rule, a cell is partly crystallised if its cations' strongest Bragg peak is over half a perfect crystal's. Glassy ones have 0.15 to 0.4 of it, and some lie between.", "The hybrid's gaps of these glasses can miss those of real films by about 2 eV either way. Silica's is 9.9 eV against a measured 8.9 (Afanas'ev and Stesmans, 2000)."], "quench_ps": 14.1, "partly_crystallised": false, "density_g_cm3": 6.803, "optical_permittivity_zz": 4.027, "gap_ev": {"r2scan": 3.903, "hse06": 4.98, "dielectric_dependent_pbe0": 5.726, "dielectric_dependent_pbe0_with_vibrations": 5.399}, "cations": {"Sn": {"anions_around": 5.333, "median_bond_angstrom": 2.026}, "Ta": {"anions_around": 5.792, "median_bond_angstrom": 1.959}}, "largest_force_left_ev_angstrom": 0.044, "structure_from_learned_potential": {"lattice_angstrom": [[11.48, 0.0, 0.0], [0.0, 11.48, 0.0], [0.0, 0.0, 11.48]], "sites_fractional": [["O", 0.6219, 0.7959, 0.1172], ["Ta", 0.3216, 0.9264, 0.2299], ["Ta", 0.5598, 0.3754, 0.2449], ["Ta", 0.6039, 0.9771, 0.723], ["O", 0.8235, 0.168, 0.3289], ["O", 0.0411, 0.9068, 0.0275], ["O", 0.624, 0.2125, 0.2032], ["Ta", 0.2833, 0.6984, 0.992], ["Sn", 0.2147, 0.8392, 0.719], ["O", 0.2759, 0.8202, 0.8723], ["O", 0.0598, 0.4796, 0.8135], ["O", 0.5807, 0.7393, 0.4621], ["Ta", 0.822, 0.2075, 0.8468], ["Ta", 0.0589, 0.6725, 0.3815], ["O", 0.3919, 0.9907, 0.09], ["O", 0.0369, 0.8643, 0.7881], ["O", 0.777, 0.488, 0.829], ["O", 0.8502, 0.716, 0.5092], ["Ta", 0.9066, 0.9688, 0.7472], ["O", 0.2428, 0.4393, 0.6543], ["Ta", 0.4889, 0.1161, 0.1327], ["Sn", 0.7755, 0.3081, 0.4342], ["O", 0.4947, 0.1835, 0.9815], ["O", 0.3776, 0.3435, 0.8625], ["O", 0.3376, 0.8214, 0.5927], ["O", 0.7317, 0.6533, 0.2544], ["O", 0.8581, 0.7536, 0.0474], ["O", 0.2899, 0.5639, 0.8594], ["O", 0.7772, 0.1619, 0.9956], ["Ta", 0.1022, 0.5351, 0.6577], ["O", 0.9053, 0.5339, 0.0604], ["O", 0.4509, 0.6933, 0.9407], ["Ta", 0.8281, 0.666, 0.6693], ["O", 0.512, 0.3597, 0.6514], ["O", 0.6264, 0.0191, 0.1157], ["O", 0.9944, 0.9956, 0.3545], ["O", 0.9706, 0.7813, 0.2471], ["Ta", 0.0097, 0.18, 0.3482], ["O", 0.3026, 0.5715, 0.1095], ["O", 0.9341, 0.5433, 0.6365], ["O", 0.1934, 0.6725, 0.2966], ["O", 0.505, 0.1015, 0.6757], ["Ta", 0.6818, 0.416, 0.7047], ["O", 0.3652, 0.6239, 0.4352], ["O", 0.1084, 0.6848, 0.9742], ["O", 0.7519, 0.0621, 0.7515], ["Sn", 0.3203, 0.2453, 0.3312], ["O", 0.4886, 0.5286, 0.2588], ["O", 0.1637, 0.9793, 0.64], ["Sn", 0.7949, 0.883, 0.4962], ["O", 0.6514, 0.2028, 0.5046], ["O", 0.4426, 0.6066, 0.6748], ["Ta", 0.8729, 0.6492, 0.1839], ["O", 0.4429, 0.8284, 0.2888], ["O", 0.7071, 0.4004, 0.3038], ["O", 0.6753, 0.6066, 0.6835], ["O", 0.2869, 0.7991, 0.1161], ["O", 0.8496, 0.9072, 0.8957], ["O", 0.7336, 0.8974, 0.3385], ["Ta", 0.0005, 0.9524, 0.1826], ["O", 0.1027, 0.5594, 0.4901], ["O", 0.3473, 0.198, 0.4992], ["O", 0.8029, 0.8288, 0.6955], ["O", 0.0883, 0.1349, 0.4856], ["O", 0.9112, 0.6645, 0.8274], ["Ta", 0.4993, 0.2263, 0.5548], ["Ta", 0.9844, 0.7856, 0.9349], ["Ta", 0.9214, 0.4917, 0.9018], ["O", 0.1504, 0.6802, 0.6898], ["O", 0.9213, 0.9748, 0.5775], ["O", 0.8036, 0.3009, 0.7026], ["Sn", 0.7734, 0.1198, 0.1671], ["O", 0.4164, 0.2755, 0.181], ["O", 0.9562, 0.116, 0.8041], ["Ta", 0.3252, 0.5599, 0.2734], ["O", 0.9482, 0.3141, 0.4261], ["Ta", 0.1183, 0.9703, 0.4819], ["O", 0.5379, 0.8135, 0.7245], ["O", 0.4912, 0.3167, 0.39], ["Ta", 0.7092, 0.8826, 0.0132], ["O", 0.6496, 0.2896, 0.8379], ["O", 0.6553, 0.95, 0.5725], ["Ta", 0.5601, 0.6785, 0.8245], ["O", 0.5432, 0.4933, 0.8316], ["O", 0.576, 0.4068, 0.0714], ["O", 0.7193, 0.4306, 0.5478], ["O", 0.2735, 0.4199, 0.3198], ["O", 0.682, 0.7347, 0.9055], ["O", 0.3956, 0.0827, 0.2805], ["Ta", 0.4422, 0.7092, 0.5437], ["O", 0.9589, 0.5663, 0.2975], ["O", 0.6159, 0.9528, 0.8928], ["O", 0.9131, 0.3286, 0.9156], ["Ta", 0.5265, 0.3362, 0.936], ["Ta", 0.3659, 0.4726, 0.7593], ["Sn", 0.6124, 0.7828, 0.2917], ["O", 0.0684, 0.8073, 0.4766], ["O", 0.1538, 0.2218, 0.2841], ["O", 0.2496, 0.9475, 0.3934], ["O", 0.1622, 0.9711, 0.1963], ["O", 0.8296, 0.955, 0.1243], ["O", 0.9671, 0.1188, 0.1768]]}, "structure_after_r2scan": {"lattice_angstrom": [[11.478, 0.153, 0.154], [0.153, 11.655, -0.105], [0.154, -0.105, 11.33]], "sites_fractional": [["O", 0.6197, 0.8011, 0.1207], ["Ta", 0.3254, 0.9308, 0.2337], ["Ta", 0.5548, 0.3763, 0.2462], ["Ta", 0.601, 0.9813, 0.7266], ["O", 0.8206, 0.1691, 0.3254], ["O", 0.0386, 0.9093, 0.0232], ["O", 0.6204, 0.2135, 0.201], ["Ta", 0.2879, 0.6992, 0.9954], ["Sn", 0.2117, 0.8384, 0.7211], ["O", 0.2707, 0.818, 0.8762], ["O", 0.0733, 0.4799, 0.8146], ["O", 0.5832, 0.7325, 0.4636], ["Ta", 0.8221, 0.2065, 0.8393], ["Ta", 0.0471, 0.674, 0.3874], ["O", 0.3964, 0.9914, 0.0913], ["O", 0.0362, 0.8567, 0.7879], ["O", 0.7864, 0.4944, 0.8118], ["O", 0.8714, 0.702, 0.5086], ["Ta", 0.9073, 0.9638, 0.7481], ["O", 0.2575, 0.4431, 0.6463], ["Ta", 0.4868, 0.1199, 0.1314], ["Sn", 0.77, 0.3087, 0.4308], ["O", 0.4938, 0.1863, 0.9785], ["O", 0.3764, 0.3535, 0.8651], ["O", 0.3387, 0.8263, 0.5958], ["O", 0.7274, 0.6495, 0.2498], ["O", 0.8565, 0.7546, 0.0477], ["O", 0.2912, 0.5713, 0.8566], ["O", 0.7823, 0.1672, 0.9938], ["Ta", 0.1147, 0.5347, 0.6542], ["O", 0.9061, 0.5332, 0.0544], ["O", 0.4526, 0.6919, 0.9399], ["Ta", 0.8349, 0.6523, 0.676], ["O", 0.5118, 0.3604, 0.6519], ["O", 0.6279, 0.0229, 0.1154], ["O", 0.9938, 0.9967, 0.3553], ["O", 0.965, 0.7802, 0.2474], ["Ta", 0.0079, 0.1781, 0.346], ["O", 0.299, 0.567, 0.1049], ["O", 0.9438, 0.5323, 0.6402], ["O", 0.1815, 0.6683, 0.2949], ["O", 0.5039, 0.1056, 0.6781], ["Ta", 0.6814, 0.4166, 0.7041], ["O", 0.3576, 0.6301, 0.4311], ["O", 0.1098, 0.6865, 0.9855], ["O", 0.7518, 0.06, 0.7521], ["Sn", 0.3162, 0.2506, 0.3355], ["O", 0.4798, 0.5257, 0.2607], ["O", 0.1569, 0.9793, 0.6479], ["Sn", 0.7995, 0.8649, 0.5048], ["O", 0.6481, 0.2065, 0.5028], ["O", 0.4456, 0.611, 0.6708], ["Ta", 0.8723, 0.6479, 0.1821], ["O", 0.4467, 0.8415, 0.3046], ["O", 0.7019, 0.4005, 0.3019], ["O", 0.6754, 0.6115, 0.6814], ["O", 0.3053, 0.7934, 0.1258], ["O", 0.8475, 0.9037, 0.8949], ["O", 0.7399, 0.8846, 0.347], ["Ta", 0.9999, 0.9478, 0.1847], ["O", 0.1034, 0.5602, 0.4881], ["O", 0.3415, 0.206, 0.5051], ["O", 0.8103, 0.8178, 0.6908], ["O", 0.0737, 0.1363, 0.4911], ["O", 0.9178, 0.6615, 0.8293], ["Ta", 0.4948, 0.2272, 0.5568], ["Ta", 0.9875, 0.7827, 0.9384], ["Ta", 0.9287, 0.4885, 0.8944], ["O", 0.1551, 0.6801, 0.6854], ["O", 0.9207, 0.9668, 0.5764], ["O", 0.7999, 0.2958, 0.6935], ["Sn", 0.7727, 0.1203, 0.1636], ["O", 0.4123, 0.2776, 0.1815], ["O", 0.9561, 0.1092, 0.8002], ["Ta", 0.3144, 0.5583, 0.2708], ["O", 0.9424, 0.3149, 0.4188], ["Ta", 0.1122, 0.9743, 0.4878], ["O", 0.5354, 0.8209, 0.7309], ["O", 0.4854, 0.3172, 0.3922], ["Ta", 0.7086, 0.8836, 0.0151], ["O", 0.6531, 0.2939, 0.8396], ["O", 0.6584, 0.9447, 0.5772], ["Ta", 0.5645, 0.685, 0.8191], ["O", 0.5466, 0.4937, 0.8285], ["O", 0.5712, 0.4078, 0.0725], ["O", 0.7187, 0.4352, 0.5455], ["O", 0.2651, 0.4213, 0.3207], ["O", 0.6826, 0.7387, 0.9037], ["O", 0.3928, 0.0892, 0.2814], ["Ta", 0.4385, 0.7094, 0.5389], ["O", 0.9555, 0.5678, 0.2959], ["O", 0.6168, 0.9556, 0.8959], ["O", 0.9129, 0.3292, 0.9005], ["Ta", 0.5232, 0.3374, 0.937], ["Ta", 0.3734, 0.4774, 0.758], ["Sn", 0.6135, 0.7838, 0.2953], ["O", 0.0736, 0.8121, 0.4738], ["O", 0.1544, 0.2179, 0.2854], ["O", 0.2469, 0.9603, 0.3972], ["O", 0.1627, 0.9545, 0.1961], ["O", 0.8279, 0.9555, 0.1268], ["O", 0.97, 0.1133, 0.1748]]}, "run_times": ["r²SCAN and HSE06 on the channel in our DFT code, 2 runs (3 to 12 atoms): 24 to 45 s each on 16 vCPUs (AMD EPYC, Intel Xeon).", "melt, quench and vibrations of the glass with PET-MAD, 6 runs (102 atoms): 1,442 to 3,278 s each on 4 vCPUs (AMD EPYC, Intel Xeon).", "r²SCAN relaxation of the glass in our DFT code, 6 runs (102 atoms): 139 to 567 s each on 16 vCPUs (AMD EPYC).", "levels of the glass in our DFT code, once with HSE06 and twice with dielectric-dependent PBE0, 6 runs (102 atoms): 255 to 603 s each on 16 vCPUs (AMD EPYC).", "melt and quench of the film with PET-MAD, 16 runs (131 atoms): 1,231 to 3,398 s each on 4 vCPUs (AMD EPYC, Intel Xeon).", "relaxation of the sheet on the film with PET-MAD and D3, 16 runs (167 atoms): 422 to 732 s each on 4 vCPUs (AMD EPYC).", "r²SCAN+rVV10 relaxation of the stack in our DFT code, 16 runs (167 atoms): 86 to 180 s each on 16 vCPUs (AMD EPYC, Intel Xeon)."]}